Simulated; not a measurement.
{"formula": "Mg3Al2N4", "space_group": "C2/c", "property": "band gap", "method": {"name": "HSE06, without phonons or spin–orbit coupling, but for the values that name the coupling", "program": "dft"}, "structure": {"cell": {"a": 9.879, "b": 7.23, "c": 5.436, "beta": 90.19}, "sites": [["Mg", "4e", 0, 0.0986, 0.25], ["Mg", "8f", 0.1121, 0.3748, 0.0308], ["Al", "8f", 0.19, 0.1241, 0.6067], ["N", "8f", 0.1195, 0.3364, 0.4348], ["N", "8f", 0.1419, 0.0909, 0.9338]], "relaxed_in": "r²SCAN", "starting_structure": "a calculated one from the Alexandria database"}, "values": {"band_gap_eV": 4.1, "gap_type": "direct", "valence_top_at": "Γ", "conduction_bottom_at": "Γ", "least_direct_gap_eV": 4.1, "band_gap_with_spin_orbit_eV": 4.1}, "ground_state": {"method": "r²SCAN", "program": "dft", "energy_above_hull_meV_per_atom": 97, "band_gap_eV": 3.47, "magnetic_order": "none"}, "notes_on_the_results": {"notes": ["Spin–orbit coupling doesn't change the gap in r²SCAN on this structure, and so is taken not to change HSE06's."], "on_the_method": {"known_error": "In our tests on crystals other than halides to which it gave 4 to 6 eV, HSE06 missed 14 measured band gaps by 0.4 eV on average, nearly always too narrow, and 28 edges of absorption by as much, either way."}}, "run_times": {"this_property": ["HSE06 single point with band energies (18 atoms, 36 k-points, bands at 3 k-points): 16 s on 16 vCPUs (AMD EPYC).", "r²SCAN+SOC single point with band energies (18 atoms, 50 k-points, with a search for the band edges over many further k-points): 13 s on 16 vCPUs (AMD EPYC).", "Together these used 7.7 vCPU-minutes.", "Of these, the runs added for a study of the band edges with spin–orbit coupling (methods run: r²SCAN+SOC) used 3.5 vCPU-minutes.", "A calculation may also rest on runs that weren't added for it."]}}